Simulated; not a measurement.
{"formula": "CsBeSbTe3", "space_group": "P2_1/m", "property": "Mössbauer parameters", "of": {"nucleus": "121Sb"}, "method": {"name": "r²SCAN+rVV10", "program": "dft", "known_error": "In our tests its isomer shifts missed 16 measured ones by 0.5 mm/s on average, and its quadrupole couplings missed 83 measured ones of various elements, three of them Sb's, by 10% in the median."}, "notes": ["The parameters are for atoms at rest. Velocities are for the γ ray of 37.13 keV. The coupling is eQVzz, for the ground level's tabulated quadrupole moment Q of −543 mb (Stone, IAEA, INDC(NDS)-0833, 2021).", "The isomer shift is against InSb, from the density at the nucleus by a straight line that is fitted to the measured shifts of 16 sites. In our tests that line put InSb itself at +0.47 mm/s, and not at zero. How well it ranks similar crystals hasn't been tested.", "Spin–orbit coupling is left out, which can move the gradients at and beside Sb and Te. In our tests it moved some heavy elements' by next to nothing, and Bi's in Bi₂Se₃ by over half.", "Where the asymmetry is near 1, the signs and Vzz's axis say little.", "The remaining notes are on the crystal's structure and ground state.", "The gap in r²SCAN+rVV10 is typically 20 to 30% too narrow, by our tests.", "With spin–orbit coupling a gap in r²SCAN+rVV10 is usually too narrow, so it needn't be nearer the real one than the gap without."], "structure": {"cell": {"a": 10.358, "b": 4.27, "c": 10.518, "beta": 111.38}, "sites": [["Cs", "2e", 0.247, 0.25, 0.2049], ["Be", "2e", 0.6059, 0.25, 0.0766], ["Sb", "2e", 0.1277, 0.25, 0.6662], ["Te", "2e", 0.462, 0.25, 0.8277], ["Te", "2e", 0.831, 0.25, 0.5284], ["Te", "2e", 0.8567, 0.25, 0.1239]], "relaxed_in": "r²SCAN+rVV10", "starting_structure": "a calculated one from the Alexandria database"}, "values": {"sites": {"Sb": {"isomer_shift_mm_per_s": -6.91, "quadrupole_coupling_mm_per_s": -1.35, "Vzz_1e21_V_per_m2": 3.07, "asymmetry": 0.91, "Vzz_axis": "along c"}}}, "ground_state": {"method": "r²SCAN+rVV10", "program": "dft", "energy_above_hull_meV_per_atom": 37, "magnetic_order": "none"}, "notes_on_the_results": {"notes": ["By Löwdin's projections, Sb's valence shell holds 1.94 s and 2.62 p electrons, of which the p orbital along the axis of Vzz holds 0.87 electrons, and the two across it 0.88 each on average. These counts move charge from anions to cations, so they compare only between sites with like neighbours, and to about 0.03 electron. In our tests an imbalance of under 0.2 electron followed the gradient poorly. In a few test crystals an s electron was worth about −19 mm/s of shift, and a p electron +1."]}, "run_times": {"this_property": ["r²SCAN+rVV10 single point with electric field gradients (12 atoms, 100 k-points): 17 s on 16 vCPUs (Intel Xeon).", "r²SCAN+rVV10 single point (12 atoms, 100 k-points): 22 s on 16 vCPUs (Intel Xeon).", "Together these used 10 vCPU-minutes."]}}